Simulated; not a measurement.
{"formula": "Na2Ge3P3", "space_group": "C2/m", "property": "band gap", "method": {"name": "HSE06, without phonons or spin–orbit coupling, but for the values that name the coupling", "program": "dft", "known_error": "In our tests on 150 semiconductors to which it gave 1 to 4 eV, HSE06 missed the measured gap by 0.3 eV on average, and was up to about 1 eV too narrow in ionic ones."}, "notes": ["HSE06's band edges were sought on its k-mesh, at points where the ground state's bands lie at or near their edges, and where its own levels pointed to a narrower gap. So a place that symmetry doesn't fix is usually taken from those bands, and is only rough.", "Coordinates of k are in the reciprocal axes of the conventional cell."], "structure": {"cell": {"a": 17.614, "b": 3.615, "c": 11.374, "beta": 93.06}, "sites": [["Na", "4i", 0.1531, 0, 0.0345], ["Na", "4i", 0.1674, 0, 0.3608], ["Ge", "4i", 0.01, 0, 0.207], ["Ge", "4i", 0.0433, 0, 0.5885], ["Ge", "4i", 0.3273, 0, 0.2376], ["P", "4i", 0.2522, 0, 0.804], ["P", "4i", 0.373, 0, 0.4373], ["P", "4i", 0.4356, 0, 0.1288]], "relaxed_in": "r²SCAN", "starting_structure": "a calculated one from the Open Quantum Materials Database"}, "values": {"band_gap_eV": 1.73, "gap_type": "indirect", "valence_top_at": "near k = (1, 0.05, 0)", "conduction_bottom_at": "near k = (0.01, 0.36, 0.48)", "least_direct_gap_eV": 2.06, "least_direct_gap_at": "near k = (1, 0, −0.22)", "band_gap_with_spin_orbit_eV": 1.73}, "ground_state": {"method": "r²SCAN", "program": "dft", "energy_above_hull_meV_per_atom": 0, "band_gap_eV": 1.39, "magnetic_order": "none"}, "notes_on_the_results": {"notes": ["Spin–orbit coupling doesn't change the gap in r²SCAN on this structure, and so is taken not to change HSE06's."]}, "run_times": {"this_property": ["HSE06 single point with band energies (16 atoms, 60 k-points, bands at 9 k-points): 25 s on 32 vCPUs (AMD EPYC).", "r²SCAN+SOC single point with band energies (16 atoms, 48 k-points, with a search for the band edges over many further k-points): 17 s on 16 vCPUs (AMD EPYC).", "Together these used 18 vCPU-minutes.", "Of these, the runs added for a study of the band edges with spin–orbit coupling (methods run: r²SCAN+SOC) used 4.5 vCPU-minutes.", "A calculation may also rest on runs that weren't added for it."]}}